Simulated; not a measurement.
{"formula": "Pd2AgSn8", "space_group": "C2/m", "property": "Bader charges", "method": {"name": "r²SCAN, with Bader's analysis of the density", "program": "our DFT code", "known_error": "In our tests on over 100 crystals, our DFT code's and VASP's mean charges of an element differed by 0.01 e in the median, and by about 0.3 e at most, in perchlorates, where our DFT code's match a calculation with all the electrons."}, "notes": ["Sites are numbered by element in the order of the structure's list, and are given only where an element's atoms differ by 0.05 e or more.", "A Bader charge is not an oxidation state: in a salt it's usually smaller, and in an alloy it also counts how the atoms share the space.", "Our own script averages the atoms' charges, and gives any maximum of the density on a bond between two like atoms of a non-metal or metalloid to those atoms.", "Electrons between the atoms, as in an electride, count as an atom's unless the density has a maximum there.", "The values leave out spin–orbit coupling.", "The remaining notes are on the crystal's structure and ground state.", "r²SCAN puts grey tin, the reference for Sn, about 0.1 eV per atom too far below white tin, the metal (against the real difference in Mehl et al., arXiv:2010.07168). So a metal's formation energy can be about 0.1 eV too high for each Sn atom, as our fit to measured intermetallics also finds, with a wide scatter. That changes its energy above the hull only where elemental Sn is a competing phase."], "values": {"mean_charges_e": {"Pd": -0.75, "Ag": -0.25, "Sn": 0.22}, "charges_of_unlike_sites_e": {"Sn1": 0.17, "Sn2": 0.25, "Sn3": 0.23}, "mean_basin_volumes_Å3": {"Pd": 20.6, "Ag": 23.3, "Sn": 25.5}}, "structure": {"cell": {"a": 8.636, "b": 10.988, "c": 5.828, "beta": 104.03}, "sites": [["Pd", "4g", 0, 0.3127, 0], ["Ag", "2c", 0, 0, 0.5], ["Sn", "4h", 0, 0.2623, 0.5], ["Sn", "4i", 0.3271, 0, 0.7406], ["Sn", "8j", 0.2178, 0.1363, 0.1616]], "relaxed_in": "r²SCAN", "starting_structure": "a calculated one from the Alexandria database"}, "ground_state": {"method": "r²SCAN", "program": "our DFT code", "energy_above_hull_meV_per_atom": 136, "magnetic_order": "none"}, "run_times": {"this_property": ["Our DFT code, r²SCAN single point with Bader charges (11 atoms, 360 k-points): 19 s on 16 vCPUs (AMD EPYC)."]}}